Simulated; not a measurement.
{"formula": "Na2Te", "space_group": "Fm-3m", "property": "relaxed structure and ground state", "method": {"name": "PBEsol", "program": "VASP 6.6.1", "in_general": "The crystal is relaxed with density functional theory in VASP, a plane-wave PAW code, using PBEsol, a GGA functional, with spin. DFT starts from a learned potential's guess (PET-MAD or PET-OMat) where that lies near the starting structure, and from the starting structure too where the guess goes far. A few collinear magnetic orders are tried wherever a moment survives, and the relaxation keeps the starting symmetry unless such an order lowers it. All this is at 0 K, for perfectly ordered crystals, without zero-point energy, spin–orbit coupling, a Hubbard U or long-range dispersion forces. VASP gives the energies, forces and stresses, and our own optimiser moves the atoms and the cell, with the stress corrected for the finite cutoff.", "caveats": ["Spin–orbit coupling, which is left out, may narrow this gap. In our tests on 257 tellurides, pooled over methods from PBE and r²SCAN to hybrids and G₀W₀, it took 0.2 eV off the gap in the median, and up to 0.6."]}, "structure": {"cell": {"a": 7.258}, "sites": [["Na", "8c", 0.25, 0.25, 0.25], ["Te", "4a", 0, 0, 0]], "relaxed_in": "PBEsol", "starting_structure": "a measured one from the Crystallography Open Database", "before_relaxation": {"space_group": "Fm-3m", "cell": {"a": 7.331}, "sites": [["Na", "8c", 0.25, 0.25, 0.25], ["Te", "4a", 0, 0, 0]]}}, "values": {"volume_Å3_per_atom": 31.86, "density_g_per_cm3": 3.02, "formation_energy_eV_per_atom": -0.9, "band_gap_eV": 2.0, "least_direct_gap_eV": 2.0, "magnetic_order": "none"}, "measured": ["Measured at an unlisted temperature: a = 7.331 Å (Klemm et al., Zeitschrift für anorganische und allgemeine Chemie 241, 281, 1939; COD 1538741). Cells that old were often given in kX units, and so may be 0.2% too short. The relaxed volume is 3.0% smaller."], "notes_on_the_results": {"notes": ["Relaxed Na₂Te: space group Fm-3m, 3 atoms in the primitive cell, 31.86 Å³ per atom, 3.02 g/cm³", "Neighbours: Na has 4 Te at 3.14 Å [NaTe₄ tetrahedron]. Te has 8 Na at 3.14 Å [TeNa₈ cube]. The shortest Na–Na distance is 3.63 Å.", "Formation energy: −0.900 eV per atom, from bcc Na (space group Im-3m) and trigonal Te (space group P3_121).", "Magnetism: no moments survive from a start with parallel spins.", "Band gap (PBEsol): 2.00 eV, direct, at Γ. Spin–orbit coupling, which is left out, may narrow this gap. In our tests on 257 tellurides, pooled over methods from PBE and r²SCAN to hybrids and G₀W₀, it took 0.2 eV off the gap in the median, and up to 0.6."]}, "run_times": {"this_calculation": ["The learned potential PET-MAD, first guess at the structure, which DFT may not use (3 atoms): 10 s on 4 vCPUs (AMD EPYC).", "VASP, PBEsol single point, 2 runs (3 atoms): 6 s (6×6×6 k-mesh) and 7 s (4×4×4 k-mesh, spin-polarised, light settings) on 16 vCPUs (AMD EPYC).", "The learned potential PET-OMat, finite-difference Hessian to precondition DFT's relaxation (3 atoms): 12 s on 4 vCPUs (AMD EPYC).", "VASP, PBEsol relaxation (3 atoms, 4×4×4 k-mesh, 3 steps): 17 s on 16 vCPUs (AMD EPYC).", "VASP, PBEsol single point with band energies (3 atoms, 5×5×5 k-mesh, bands at 31 k-points): 11 s on 16 vCPUs (AMD EPYC).", "Together these used 12 vCPU-minutes."]}}